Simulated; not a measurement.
{"formula": "Tl2Ca3Cl8", "space_group": "C2/m", "property": "refractive index and optical absorption", "method": {"name": "r²SCAN with spin–orbit coupling, by independent particles, with the shift that would give HSE06's gap without the coupling, and without excitons, local fields or phonons", "program": "dft", "known_error": "In our tests it missed 15 measured gaps of compounds of Tl, Pb or Bi by 0.4 eV on average, mostly too low, and eight refractive indices were 4% too high."}, "notes": ["Each transition is smeared by 0.1 eV, which limits how well an onset is placed.", "In our tests on five halides of Tl or Pb, HSE06's gap with the coupling was 0.4 to 1.0 eV narrower than the measured one.", "The remaining notes are on the crystal's structure and ground state.", "Without spin–orbit coupling, the gap in r²SCAN+rVV10 of a halide of Tl or Pb is typically about 10% too narrow.", "With spin–orbit coupling a gap in r²SCAN+rVV10 is usually too narrow, so it needn't be nearer the real one than the gap without."], "structure": {"cell": {"a": 15.149, "b": 8.149, "c": 7.025, "beta": 108.77}, "sites": [["Tl", "4i", 0.2717, 0, 0.8376], ["Ca", "2a", 0, 0, 0], ["Ca", "4h", 0, 0.2585, 0.5], ["Cl", "4i", 0.1004, 0, 0.4041], ["Cl", "4i", 0.3865, 0, 0.5426], ["Cl", "8j", 0.1045, 0.23, 0.8945]], "relaxed_in": "r²SCAN+rVV10", "starting_structure": "a calculated one from the Alexandria database"}, "values": {"refractive_index_at_long_wavelengths": 1.74, "electronic_permittivity": 3.03, "refractive_index_at_589_nm": 1.78, "refractive_index_at_589_nm_by_polarisation": {"at 9° from c": 1.77, "along b": 1.77, "nearly perpendicular to the bc plane": 1.79}, "birefringence_at_long_wavelengths": 0.019, "birefringence_at_589_nm": 0.022, "abbe_number": 29, "onset_of_direct_absorption_at_1_per_μm_eV": 5.19, "onset_above_band_gap_eV": 0.01, "onset_of_direct_absorption_at_10_per_μm_eV": 5.3, "direct_absorption_at_589_nm_per_μm": 0, "efficiency_of_an_ideal_solar_cell_0.5_μm_thick_by_direct_absorption_percent": 0.0}, "ground_state": {"method": "r²SCAN+rVV10", "program": "dft", "energy_above_hull_meV_per_atom": 44, "magnetic_order": "none"}, "notes_on_the_results": {"notes": ["Every transition is moved up by 0.49 eV, which without the coupling would make the least direct gap 5.65 eV, as in HSE06. The coupling narrows r²SCAN's least direct gap by 0.47 eV, to 4.70 eV, which the shift makes 5.19 eV. It narrows r²SCAN's band gap by 0.46 eV, and the same change turns the 5.64 eV in HSE06 into 5.18 eV.", "Up to 12 eV, the mean ε₂, smoothed by 0.1 eV, has 5 peaks, of which the lowest in energy and the most prominent are 2.8 at 5.5 eV, 3.6 at 6.5 eV, 4.3 at 7.8 eV and 3.2 at 10.2 eV.", "Without the coupling, by the same functional and shift, absorption would reach 1 per μm at 5.66 eV, which is 0.02 eV above its band gap of 5.64 eV; the index at 589 nm would be 1.77; the Abbe number would be 31.6; a film's efficiency would be 0.0%."]}, "run_times": {"this_property": ["r²SCAN single point (13 atoms, 30 k-points): 8 s on 4 vCPUs (Intel Xeon).", "r²SCAN single point (13 atoms, 120 k-points): 11 s on 16 vCPUs (Intel Xeon).", "r²SCAN single point with band energies, 2 runs (13 atoms, 30 k-points): 6 s (bands at 66 k-points) and 28 s (bands at 77 k-points) on 16 vCPUs.", "r²SCAN single point with band energies (13 atoms, 30 k-points, bands at 15 k-points): 14 s on 4 vCPUs (Intel Xeon).", "HSE06 single point with band energies (13 atoms, 16 k-points, bands at 7 k-points): 21 s on 16 vCPUs (Intel Xeon).", "r²SCAN+SOC single point with band energies (13 atoms, 30 k-points, with a search for the band edges over many further k-points): 19 s on 16 vCPUs (Intel Xeon).", "r²SCAN+SOC single point with independent-particle optics (13 atoms, 84 k-points, 672-point k-mesh for the optics, 286 bands): 12 min on 16 vCPUs (Intel Xeon).", "r²SCAN single point with independent-particle optics (13 atoms, 84 k-points, 672-point k-mesh for the optics, 143 bands): 63 s on 16 vCPUs (Intel Xeon).", "r²SCAN single point with independent-particle optics (13 atoms, 48 k-points, 143 bands, k·p interpolation between the k-points): 73 s on 4 vCPUs (Intel Xeon).", "Together these used 4.1 vCPU-hours."]}}